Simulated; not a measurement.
{"formula": "Ca2BiSbO6", "space_group": "R3", "property": "spin–orbit splittings at the band edges", "method": {"name": "r²SCAN with spin–orbit coupling", "program": "dft", "known_error": "In our tests on 11 semiconductors with no atom heavier than tellurium, r²SCAN's split-off energies were typically 5% under the measured ones (in Carrier and Wei, arXiv:cond-mat/0403409), while its gaps are usually too narrow, and its spin splittings have had only one test against measurement (Sakano et al., arXiv:1205.3005)."}, "notes": ["The bands, and so the gap, were made self-consistent with spin–orbit coupling, with no atom moved.", "Coordinates of k are in the reciprocal axes of the conventional cell.", "The remaining notes are on the crystal's structure and ground state.", "With spin–orbit coupling a gap in r²SCAN is usually too narrow, so it needn't be nearer the real one than the gap without."], "structure": {"cell": {"a": 5.733, "c": 14.983}, "sites": [["Ca", "3a", 0, 0, 0], ["Ca", "3a", 0, 0, 0.4904], ["Bi", "3a", 0, 0, 0.2196], ["Sb", "3a", 0, 0, 0.7064], ["O", "9b", 0.0155, 0.3912, 0.4386], ["O", "9b", 0.0721, 0.6899, 0.2853]], "relaxed_in": "r²SCAN", "starting_structure": "a calculated one from the Alexandria database"}, "values": {"r²SCAN_gap_without_the_coupling_eV": 2.99, "r²SCAN_gap_with_the_coupling_eV": 2.69, "valence_top_at": "zone-boundary point k = (0, 0.5, 1)", "conduction_bottom_at": "near k = (0.47, 0.07, 0.49)", "valence_spin_splitting_meV": 0, "valence_spin_splitting_coefficient_α_eV_Å": "under 0.05", "conduction_spin_splitting_meV": 76, "conduction_spin_splitting_coefficient_α_eV_Å": 0.51}, "ground_state": {"method": "r²SCAN", "program": "dft", "energy_above_hull_meV_per_atom": 43, "magnetic_order": "none"}, "notes_on_the_results": {"notes": ["Without the coupling, neither edge is a threefold level that lies clear of the other bands, so no split-off energy is given.", "Spins at the valence edge: the band's two branches lie within 1 meV of each other. Near the zone-boundary point k = (0, 0.5, 1) they have no splitting that is linear in k, or one with a coefficient under 0.05 eV Å. The fit gives about 0.040, which is too small to be resolved here.", "Spins at the conduction edge: the band's two branches lie 76 meV apart. The edge lies 0.074 Å⁻¹ from the zone-boundary point k = (0.5, 0, 0.5), where time reversal makes them meet, and 17 meV lower than the band there. Near that point they part by 2αk, with a linear coefficient α of 0.51 eV Å roughly along [0 1 0], 0.31 roughly along [1 0 −1], and next to nothing at right angles to both. The spins turn the opposite way to k as k goes round the point, in Dresselhaus's pattern. Their component along any one axis makes up at most 71% of their squared length, with each direction of k weighted by its splitting squared. The points that are equivalent to it, or nearly, have other axes, and over them all the share is 61%. Rashba's pattern makes up 14% of the spins' squared length, with the same weights.", "The remaining notes are on the crystal's structure and ground state.", "Without spin–orbit coupling, a wide gap in r²SCAN of an oxide of Bi is typically within about 10% of the measured edge of absorption."]}, "run_times": {"this_property": ["r²SCAN+SOC single point with band energies (10 atoms, 4×4×4 k-mesh, with a search for the band edges over many further k-points): 33 s on 16 vCPUs (AMD EPYC)."]}}